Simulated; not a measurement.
{"material": "amorphous Ta₀.₇Ca₀.₃O₁.₂₅N₀.₅₃ on monolayer MoS₂", "family": "amorphous insulators on monolayer channels", "design": {"channel": "MoS2", "host": "Ta", "guest": "Ca", "share": 0.3, "nitrogen": 0.3}, "what": "one cell of amorphous Ta₀.₇Ca₀.₃O₁.₂₅N₀.₅₃", "formula": "Ca11Ta26N20O46", "method": "Quenched from the melt with the learned potential PET-MAD, which also gave the vibrations, and relaxed with its cell in r²SCAN (our DFT code). The gap with vibrations is from one snapshot, so its difference from the gap at rest is noisy. A gap is at Γ. It passes over one filled level for every 20 anions, and up to as many empty ones that are spread over fewer than ten atoms. The optical permittivity is from r²SCAN in VASP.", "check_against_measurements": {"summary": "This method failed its check, against 20 barriers for holes by photoemission on MoS₂ and WS₂ of one or more layers. A change of insulator was 1.31 eV off (root mean square), where 0.5 was allowed and predicting no change gives 1.28. The values were 1.0 eV off, and the worst, one each of TiO₂ and ZnO, 2.5 eV. Three changes of channel on silica were 0.95 eV off, against 0.57. Six conduction edges by internal photoemission were from 0.4 eV too low to 1.4 eV too high. These figures are from before hydrogen was tethered to the anions in the melt. The channel's gap, which the barrier for electrons subtracts, is unchecked, as are the density, the permittivity and the bonds.", "properties": {}}, "caveats": ["By our own rule, a cell is partly crystallised if its cations' strongest Bragg peak is over half a perfect crystal's. Glassy ones have 0.15 to 0.4 of it, and some lie between.", "The hybrid's gaps of these glasses can miss those of real films by about 2 eV either way. Silica's is 9.9 eV against a measured 8.9 (Afanas'ev and Stesmans, 2000)."], "quench_ps": 13.8, "partly_crystallised": false, "density_g_cm3": 6.724, "optical_permittivity_zz": 4.481, "gap_ev": {"r2scan": 3.039, "hse06": 3.853, "dielectric_dependent_pbe0": 4.392, "dielectric_dependent_pbe0_with_vibrations": 4.06}, "cations": {"Ca": {"anions_around": 5.636, "median_bond_angstrom": 2.371}, "Ta": {"anions_around": 5.346, "median_bond_angstrom": 1.99}}, "largest_force_left_ev_angstrom": 0.036, "structure_from_learned_potential": {"lattice_angstrom": [[11.531, 0.0, 0.0], [0.0, 11.531, 0.0], [0.0, 0.0, 11.531]], "sites_fractional": [["O", 0.8405, 0.9945, 0.0841], ["N", 0.1001, 0.9376, 0.9672], ["O", 0.8602, 0.6671, 0.4878], ["O", 0.4995, 0.1077, 0.327], ["Ta", 0.6513, 0.4277, 0.5756], ["Ta", 0.2875, 0.6976, 0.9384], ["N", 0.1068, 0.0307, 0.2265], ["Ta", 0.039, 0.8544, 0.5894], ["O", 0.5271, 0.7032, 0.1521], ["N", 0.0629, 0.6897, 0.622], ["Ca", 0.7572, 0.4906, 0.8463], ["O", 0.9084, 0.456, 0.4268], ["Ta", 0.2403, 0.6949, 0.6384], ["O", 0.1116, 0.2356, 0.5608], ["N", 0.3288, 0.3422, 0.7876], ["Ca", 0.9935, 0.1598, 0.7], ["Ca", 0.5539, 0.9816, 0.4928], ["Ta", 0.3902, 0.2305, 0.4188], ["N", 0.5397, 0.3723, 0.6871], ["Ta", 0.1895, 0.3607, 0.6609], ["O", 0.7446, 0.0822, 0.333], ["Ta", 0.1341, 0.193, 0.2424], ["Ta", 0.9297, 0.9742, 0.9533], ["Ca", 0.9176, 0.9497, 0.2674], ["O", 0.6915, 0.0962, 0.5891], ["O", 0.1673, 0.2255, 0.0864], ["O", 0.0766, 0.9707, 0.7186], ["O", 0.1578, 0.4104, 0.9791], ["N", 0.2592, 0.1645, 0.3518], ["N", 0.4577, 0.8584, 0.6169], ["Ta", 0.6514, 0.7553, 0.3038], ["N", 0.3283, 0.6599, 0.501], ["N", 0.0666, 0.449, 0.5787], ["Ca", 0.6926, 0.8436, 0.0242], ["N", 0.5629, 0.0862, 0.0477], ["O", 0.645, 0.2476, 0.1831], ["O", 0.8654, 0.838, 0.905], ["O", 0.0461, 0.8088, 0.1745], ["O", 0.8481, 0.6418, 0.7062], ["N", 0.3978, 0.2482, 0.9956], ["Ta", 0.5076, 0.8328, 0.7796], ["Ta", 0.5442, 0.5923, 0.0095], ["Ca", 0.2818, 0.4874, 0.4005], ["Ca", 0.8884, 0.6146, 0.2904], ["N", 0.2453, 0.1132, 0.8653], ["O", 0.4722, 0.7427, 0.9181], ["O", 0.1381, 0.3663, 0.3414], ["Ta", 0.5671, 0.2838, 0.0335], ["O", 0.4504, 0.1372, 0.5527], ["Ta", 0.6099, 0.0794, 0.2129], ["Ta", 0.4337, 0.2472, 0.685], ["O", 0.0173, 0.9084, 0.4417], ["O", 0.6146, 0.9142, 0.2178], ["O", 0.3094, 0.5962, 0.2452], ["O", 0.8952, 0.2218, 0.5298], ["O", 0.1242, 0.6555, 0.9764], ["N", 0.6626, 0.7972, 0.4707], ["O", 0.6949, 0.6429, 0.9925], ["Ta", 0.4152, 0.4995, 0.784], ["Ca", 0.2068, 0.9769, 0.4119], ["O", 0.982, 0.5075, 0.1624], ["O", 0.2699, 0.8579, 0.2813], ["O", 0.9374, 0.5249, 0.9071], ["Ca", 0.9892, 0.7054, 0.8311], ["N", 0.3627, 0.5477, 0.9332], ["O", 0.7995, 0.7904, 0.249], ["Ta", 0.4111, 0.073, 0.9643], ["O", 0.2435, 0.5299, 0.6997], ["Ca", 0.6832, 0.1143, 0.8096], ["Ta", 0.9244, 0.5395, 0.5817], ["O", 0.3797, 0.9409, 0.849], ["O", 0.6179, 0.9293, 0.8432], ["O", 0.3194, 0.0112, 0.077], ["O", 0.9855, 0.2139, 0.32], ["O", 0.8828, 0.0873, 0.8477], ["O", 0.5864, 0.5718, 0.5322], ["Ta", 0.484, 0.7152, 0.5338], ["O", 0.8699, 0.8763, 0.6363], ["N", 0.298, 0.7822, 0.077], ["Ta", 0.7661, 0.7562, 0.6027], ["N", 0.5521, 0.4442, 0.0823], ["Ta", 0.1996, 0.9544, 0.8339], ["O", 0.4271, 0.3649, 0.3389], ["O", 0.5667, 0.5258, 0.8478], ["O", 0.672, 0.2928, 0.9135], ["O", 0.6396, 0.7441, 0.7067], ["N", 0.6612, 0.3161, 0.4509], ["Ta", 0.3706, 0.736, 0.224], ["Ta", 0.1687, 0.9005, 0.1397], ["Ta", 0.7525, 0.1803, 0.4685], ["Ta", 0.2399, 0.2668, 0.9325], ["O", 0.1123, 0.2886, 0.7888], ["Ca", 0.603, 0.4219, 0.2775], ["O", 0.4762, 0.7693, 0.3622], ["O", 0.4251, 0.651, 0.7024], ["N", 0.2337, 0.7782, 0.799], ["O", 0.4881, 0.1419, 0.7981], ["O", 0.2053, 0.8588, 0.5744], ["Ta", 0.0487, 0.517, 0.0203], ["O", 0.6856, 0.5984, 0.302], ["Ta", 0.0216, 0.3286, 0.4477], ["N", 0.3217, 0.3207, 0.554], ["N", 0.8001, 0.437, 0.6445]]}, "structure_after_r2scan": {"lattice_angstrom": [[11.506, 0.038, -0.049], [0.038, 11.747, -0.177], [-0.049, -0.177, 11.26]], "sites_fractional": [["O", 0.8314, 0.998, 0.0851], ["N", 0.1051, 0.9465, 0.9611], ["O", 0.8571, 0.6634, 0.488], ["O", 0.5039, 0.1058, 0.3247], ["Ta", 0.6491, 0.4255, 0.5805], ["Ta", 0.2972, 0.7055, 0.9363], ["N", 0.1008, 0.0335, 0.2301], ["Ta", 0.0389, 0.8498, 0.5851], ["O", 0.5146, 0.6949, 0.1596], ["N", 0.0649, 0.6879, 0.6198], ["Ca", 0.7616, 0.4822, 0.8616], ["O", 0.9046, 0.4535, 0.4266], ["Ta", 0.2441, 0.6952, 0.631], ["O", 0.1114, 0.2384, 0.5625], ["N", 0.3303, 0.3464, 0.7905], ["Ca", 0.0009, 0.1618, 0.7078], ["Ca", 0.5473, 0.9785, 0.4917], ["Ta", 0.3899, 0.2289, 0.4135], ["N", 0.5399, 0.3684, 0.6915], ["Ta", 0.1916, 0.3643, 0.6625], ["O", 0.7494, 0.0789, 0.3307], ["Ta", 0.1258, 0.1936, 0.2391], ["Ta", 0.9316, 0.9755, 0.9583], ["Ca", 0.9125, 0.9455, 0.2658], ["O", 0.6884, 0.0944, 0.5898], ["O", 0.1491, 0.2214, 0.0773], ["O", 0.0816, 0.9737, 0.7082], ["O", 0.1779, 0.4161, 0.9963], ["N", 0.2584, 0.1659, 0.3441], ["N", 0.4524, 0.8547, 0.6169], ["Ta", 0.6442, 0.752, 0.2953], ["N", 0.3339, 0.6541, 0.4939], ["N", 0.0612, 0.4476, 0.5864], ["Ca", 0.701, 0.8387, 0.02], ["N", 0.5656, 0.0876, 0.0415], ["O", 0.6446, 0.2456, 0.1863], ["O", 0.8717, 0.8406, 0.904], ["O", 0.0358, 0.826, 0.1481], ["O", 0.8484, 0.6464, 0.7107], ["N", 0.3963, 0.2496, 0.0024], ["Ta", 0.5057, 0.8309, 0.7817], ["Ta", 0.547, 0.5893, 0.0128], ["Ca", 0.2794, 0.4825, 0.3862], ["Ca", 0.8795, 0.6127, 0.2898], ["N", 0.2471, 0.116, 0.8581], ["O", 0.4785, 0.7456, 0.9243], ["O", 0.1318, 0.359, 0.3404], ["Ta", 0.571, 0.2827, 0.0361], ["O", 0.4413, 0.1343, 0.5515], ["Ta", 0.6154, 0.075, 0.2095], ["Ta", 0.4332, 0.2467, 0.6885], ["O", 0.0136, 0.9036, 0.4366], ["O", 0.6113, 0.9129, 0.2121], ["O", 0.2884, 0.6012, 0.2367], ["O", 0.8945, 0.2205, 0.5377], ["O", 0.1363, 0.6565, 0.9726], ["N", 0.6598, 0.7911, 0.4693], ["O", 0.6979, 0.6423, 0.0027], ["Ta", 0.4151, 0.5007, 0.7824], ["Ca", 0.1998, 0.988, 0.4173], ["O", 0.0033, 0.5254, 0.1727], ["O", 0.254, 0.8581, 0.2879], ["O", 0.9478, 0.5233, 0.9132], ["Ca", 0.9945, 0.7039, 0.8342], ["N", 0.3704, 0.5542, 0.9364], ["O", 0.7934, 0.7865, 0.2434], ["Ta", 0.4103, 0.0781, 0.9672], ["O", 0.2488, 0.5302, 0.6976], ["Ca", 0.6843, 0.1066, 0.8137], ["Ta", 0.9209, 0.5382, 0.5853], ["O", 0.3845, 0.9441, 0.8509], ["O", 0.6252, 0.9212, 0.8377], ["O", 0.3161, 0.0186, 0.0794], ["O", 0.9763, 0.2145, 0.3187], ["O", 0.8863, 0.0836, 0.8508], ["O", 0.5824, 0.5605, 0.5236], ["Ta", 0.4913, 0.7134, 0.535], ["O", 0.8713, 0.8724, 0.6371], ["N", 0.3009, 0.7917, 0.0793], ["Ta", 0.7671, 0.7541, 0.6043], ["N", 0.5614, 0.443, 0.0809], ["Ta", 0.2041, 0.9581, 0.8276], ["O", 0.4262, 0.3603, 0.3331], ["O", 0.5709, 0.5315, 0.8449], ["O", 0.6786, 0.2864, 0.9167], ["O", 0.629, 0.7348, 0.6951], ["N", 0.6628, 0.311, 0.4548], ["Ta", 0.3571, 0.7368, 0.2333], ["Ta", 0.1676, 0.9091, 0.1357], ["Ta", 0.7529, 0.1764, 0.4714], ["Ta", 0.2396, 0.2687, 0.9349], ["O", 0.1142, 0.2968, 0.7952], ["Ca", 0.6039, 0.4212, 0.2851], ["O", 0.4725, 0.7775, 0.365], ["O", 0.4233, 0.6532, 0.7042], ["N", 0.2397, 0.7831, 0.7968], ["O", 0.4906, 0.1433, 0.7999], ["O", 0.2052, 0.8511, 0.5651], ["Ta", 0.065, 0.5234, 0.0257], ["O", 0.6813, 0.5983, 0.2956], ["Ta", 0.0154, 0.3265, 0.45], ["N", 0.3219, 0.3208, 0.5529], ["N", 0.7982, 0.4414, 0.6512]]}, "run_times": ["r²SCAN and HSE06 on the channel in our DFT code, 2 runs (3 to 12 atoms): 8 to 30 s each on 16 vCPUs (AMD EPYC, Intel Xeon).", "melt, quench and vibrations of the glass with PET-MAD, 6 runs (103 atoms): 1,207 to 2,504 s each on 4 vCPUs (AMD EPYC, Intel Xeon).", "r²SCAN relaxation of the glass in our DFT code, 6 runs (103 atoms): 112 to 318 s each on 16 vCPUs (AMD EPYC, Intel Xeon).", "levels of the glass in our DFT code, once with HSE06 and twice with dielectric-dependent PBE0, 6 runs (103 atoms): 246 to 1,634 s each on 16 vCPUs (AMD EPYC, Intel Xeon).", "melt and quench of the film with PET-MAD, 16 runs (123 atoms): 855 to 2,671 s each on 4 vCPUs (AMD EPYC, Intel Xeon).", "relaxation of the sheet on the film with PET-MAD and D3, 16 runs (159 atoms): 214 to 642 s each on 4 vCPUs (AMD EPYC, Intel Xeon).", "r²SCAN+rVV10 relaxation of the stack in our DFT code, 16 runs (159 atoms): 57 to 133 s each on 16 vCPUs (AMD EPYC, Intel Xeon)."]}